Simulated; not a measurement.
{"formula": "Sc2RuZn", "space_group": "P4/mmm", "property": "orbital make-up of the electronic states", "method": {"name": "r²SCAN, with Löwdin's projections of the states", "program": "our DFT code", "known_error": "In our tests on 61 crystals, our DFT code and VASP agreed within 0.05 eV on a centre and 1 point on a share nine times in ten, but another choice of orbitals often changes a share by 10 to 60% of itself, and typically moves a centre by 0.1 eV, or by 0.3 for an early metal's d and 0.7 for a metal's p."}, "notes": ["Our DFT code projects the states on free atoms' orbitals, made orthogonal by Löwdin's method, and our own script averages over energy, so counts and shares are approximate.", "A shell's centre is the mean energy of the middle 80% of its filled states, over all its element's atoms, and its marks are the means around their 10% and 90% points. Its count includes its share of the bonds, so a formally empty shell has one too.", "In our tests against measurement (in arXiv:1505.05245 and arXiv:2007.11150), r²SCAN put the d states of Zn and Cd 1.6 to 3.2 eV too high.", "Energies are from the Fermi level, and states are counted down to −12 eV, or −17 for Sc 3d and Zn 3d. A shell may have gaps between its marks, so its centre is a mean and needn't be a level. Weight in a distant band can pull a mark far out, and the centre too.", "Densities of states are of both spins, and are converged to about 5%, except beside narrow peaks and in dips. Those at the Fermi level are averaged over about 0.1 eV, so beside a steep edge they take in its tail.", "The rest of the states lies in shells that aren't named, such as most elements' outer s, or in no orbital, as between the atoms. Most metals' empty p shells aren't projected on, so their neighbours' counts and shares take in part of that weight.", "The d shell of Sc is wide enough to take in part of the neighbours' states, so its weight in the filled states and at the Fermi level can be too high."], "caution": "The crystal's structure or ground state is in some doubt; see the notes after the results.", "structure": {"cell": {"a": 3.268, "c": 6.545}, "sites": [["Sc", "2g", 0, 0, 0.2321], ["Ru", "1c", 0.5, 0.5, 0], ["Zn", "1d", 0.5, 0.5, 0.5]], "relaxed_in": "r²SCAN", "starting_structure": "a calculated one from the Open Quantum Materials Database"}, "values": {"filled_shells": {"Sc 3d": {"electrons_per_atom": 1.9, "centre_eV": -1.81, "lower_mark_eV": -3.8, "upper_mark_eV": -0.3}, "Ru 4d": {"electrons_per_atom": 7.5, "centre_eV": -2.05, "lower_mark_eV": -3.1, "upper_mark_eV": -1.1}, "Zn 3d": {"electrons_per_atom": 9.9, "centre_eV": -7.25, "lower_mark_eV": -7.4, "upper_mark_eV": -7.1}}, "states_at_the_fermi_level_per_eV_per_atom": 0.57, "mean_states_per_eV_per_atom_in_ranges_from_the_fermi_level": {"−1.5 to 0 eV": 0.77, "−0.3 to 0 eV": 0.66, "0 to 0.3 eV": 0.51, "0 to 1.5 eV": 0.5}, "shares_at_the_fermi_level_percent": {"Sc 3d": 51, "Ru 4d": 12, "Zn 3d": 1, "the rest": 36}, "states_at_the_fermi_level_per_eV_per_atom_of_its_element": {"Sc 3d": 0.59, "Ru 4d": 0.28, "Zn 3d": 0.014}}, "ground_state": {"method": "r²SCAN", "program": "our DFT code", "energy_above_hull_meV_per_atom": 0, "magnetic_order": "none"}, "notes_on_the_results": {"notes": ["Within 1.5 eV of the Fermi level the density of states, per eV and atom and averaged over about 0.1 eV, is highest (1.55) at the lower end of that range. Within 1.5 eV of the Fermi level it is lowest (0.32) at +0.60 eV.", "The remaining notes are on the crystal's structure and ground state.", "Learned potentials relaxed some other structures of this formula and put them higher, and DFT didn't calculate them, so one may still be lower."]}, "run_times": {"this_property": ["Our DFT code, r²SCAN single point with density of states (4 atoms, 726 k-points, 4,000-point k-mesh for the density of states): 31 s on 4 vCPUs (AMD EPYC)."]}}